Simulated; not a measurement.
{"formula": "La6OsCl11", "space_group": "C2/m", "property": "relaxed structure and formation energy", "method": {"name": "r²SCAN+rVV10", "program": "dft", "known_error": "On compounds with a large volume per atom in our tests, it missed measured formation enthalpies by 0.06 eV per atom and volumes by 1.7% on average. Its competing phases and elements may have used any of our builds. Put on one zero, their energies agreed within 0.13 meV per atom in nine of ten, but about one magnetic run in fifty ended in another state."}, "notes": ["A learned potential took the relaxation's first steps, and DFT finished it. No distortion of lower symmetry was looked for, except any that an order of spins or orbitals brings, so the crystal may be unstable against one.", "The values with spin–orbit coupling rest on a further run, with no atom moved and the spins started along c. All the others leave it out.", "In our tests the cohesive energies of 22 transition metals missed by 0.4 eV per atom on average, and a compound carries its elements' errors in proportion.", "A label such as La1 counts that element's sites, in the structure's order.", "The formation energy is relative to double hcp La, hcp Os and Cl₂ molecules.", "Our list of phases has no other structure of this formula, so none was compared.", "Its gap is called direct or indirect in the zone of the magnetic cell, which is twice as large as the crystal's primitive cell and folds its bands.", "r²SCAN+rVV10 can choose the wrong magnetic order, or give one to a crystal that really has none."], "caution": "Some of these results are doubtful; see the notes after them.", "structure": {"cell": {"a": 10.425, "b": 12.886, "c": 7.456, "beta": 94.88}, "sites": [["La", "4i", 0.196, 0, 0.238], ["La", "8j", 0.1387, 0.1539, 0.7708], ["Os", "2a", 0, 0, 0], ["Cl", "2c", 0, 0, 0.5], ["Cl", "4i", 0.312, 0, 0.6332], ["Cl", "8j", 0.1243, 0.218, 0.3617], ["Cl", "8j", 0.1495, 0.3552, 0.945]], "relaxed_in": "r²SCAN+rVV10", "before_relaxation": {"source": "a guess, made by putting other elements into another crystal's structure, and relaxing or resizing it with learned potentials", "space_group": "C2/m", "cell": {"a": 10.537, "b": 13.01, "c": 7.463, "beta": 94.87}, "sites": [["La", "4i", 0.1923, 0, 0.2355], ["La", "8j", 0.1366, 0.1555, 0.768], ["Os", "2a", 0, 0, 0], ["Cl", "2c", 0, 0, 0.5], ["Cl", "4i", 0.306, 0, 0.6339], ["Cl", "8j", 0.1247, 0.2171, 0.3638], ["Cl", "8j", 0.151, 0.3544, 0.9444]]}}, "values": {"formation_energy_eV_per_atom": -2.427, "energy_above_hull_meV_per_atom": 0, "cohesive_energy_eV_per_atom": 5.12, "band_gap_eV": 0.25, "gap_is_direct": false, "least_direct_gap_eV": 0.28, "density_g_per_cm3": 4.7, "volume_Å3_per_atom": 27.72, "magnetic_order": "antiferromagnetic", "kind_of_order_is_decided_in_this_method": true, "net_moment_μB_per_formula_unit": 0.0, "formation_energy_with_spin_orbit_eV_per_atom": -2.425, "band_gap_with_spin_orbit_eV": 0.26, "dimensions_of_bonding": 3, "is_polar": false, "nearest_neighbours_Å": {"La–Os": 2.59, "La–Cl": 2.88}, "neighbours": {"La1": "1 Os at 2.59 Å and 6 Cl at 2.88 to 3.09 Å", "La2": "7 Cl at 2.90 to 3.20 Å and 1 Os at 3.06 Å", "Os": "6 La (2 at 2.59 and 4 at 3.06 Å, the nearest two 180° apart) [octahedron, uneven bonds, angles 81 to 99°]", "Cl1": "6 La (2 at 2.94 and 4 at 3.10 Å)", "Cl2": "3 La (2 at 2.93 and 1 at 3.09 Å)", "Cl3": "4 La at 2.95 to 3.20 Å", "Cl4": "3 La (1 at 2.88, 1 at 2.90 and 1 at 2.93 Å)"}, "shortest_distances_of_other_pairs_Å": {"La–La": 3.97}, "lowest_mixture_of_other_formulas": [{"formula": "LaCl3", "space_group": "P6_3/m", "share_of_atoms": 0.556, "formation_energy_eV_per_atom": -2.871, "structure_is_from": "the Materials Project"}, {"formula": "La3OsCl3", "space_group": "I4_132", "share_of_atoms": 0.389, "formation_energy_eV_per_atom": -1.76, "structure_is_by_analogy": true}, {"formula": "LaCl", "space_group": "P6_3/mmc", "share_of_atoms": 0.056, "formation_energy_eV_per_atom": -1.954, "structure_is_by_analogy": true}], "energy_above_that_mixture_meV_per_atom": -39}, "notes_on_the_results": {"notes": ["The hull is built from a list of measured and predicted phases of these elements, in the same method. Most of those were relaxed by a learned potential and then loosely by DFT, which in a few left the potential's cell as it was. Unlike the crystal, the competing phases and elements weren't searched for opposed orders of spins that no one atom holds, which could lower some of them.", "Through its 6 Cl, La1 shares faces with 2 La, edges with 4 La, and corners with 3 La (La–Cl–La 87 to 180°). Through its 7 Cl, La2 shares faces with 2 La, edges with 5 La, and corners with 4 La. That count leaves out Os.", "The relaxed crystal is itself among the listed phases, one built by analogy with a form of Pr₆IrCl₁₁.", "Each spin is spread over several atoms or lies between them. The spin density's absolute value adds up to 1.18 μB per formula unit, and the moments within atomic spheres, without their signs, to 0.35. The state that counts as parallel spins has a net moment of 1.00 μB per formula unit.", "Spin–orbit coupling changes the gap by at most a third, and on average narrows the direct gaps by under a third of the least one, so the bands are taken not to be inverted by it. Its band edges weren't searched for again with spin–orbit coupling, so its gap with that may be too wide.", "In r²SCAN+rVV10, a gap as narrow as this crystal's is often half the real one, or less."]}, "run_times": {"relaxation_and_ground_state": ["The learned potential PET-MAD, first guess at the structure, which DFT may not use (18 atoms): 11 s on 4 vCPUs (AMD EPYC).", "r²SCAN+rVV10 single point, 12 runs: from 7 s (36 atoms, 24 k-points, spin-polarised, light settings) to 36 s (18 atoms, 36 k-points, spin-polarised, light settings) on 16 vCPUs, summing to 2.8 min.", "r²SCAN+rVV10 single point (18 atoms, 36 k-points, light settings): 17 s on 4 vCPUs (Intel Xeon).", "r²SCAN+rVV10 relaxation, 3 runs (18 atoms): from 18 s (80 k-points, 4 steps) to 36 s (80 k-points, spin-polarised, 6 steps) on 16 vCPUs (Intel Xeon), summing to 73 s.", "r²SCAN+rVV10 single point, 27 runs (spin-polarised): from 14 s (18 atoms, 16 k-points, light settings) to 6.0 min (36 atoms, 45 k-points) on 4 vCPUs (Intel Xeon), summing to 52 min.", "r²SCAN+rVV10 single point, 2 runs (36 atoms, 48 k-points, spin-polarised): 2.0 to 2.6 min each on 16 vCPUs (Intel Xeon).", "r²SCAN+rVV10 single point with band energies, 2 runs (36 atoms, 48 k-points, spin-polarised): 1.9 min (bands at 51 k-points) and 1.9 min (bands at 19 k-points) on 16 vCPUs (Intel Xeon).", "r²SCAN+rVV10 single point with band energies (36 atoms, 16 k-points, bands at 11 k-points, spin-polarised): 2.4 min on 4 vCPUs (Intel Xeon).", "r²SCAN+rVV10+SOC single point with band energies (36 atoms, 16 k-points, bands at 11 k-points): 18 min on 16 vCPUs (Intel Xeon).", "Together these used 12 vCPU-hours."]}}